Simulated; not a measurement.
{"formula": "C5H5BrClN", "space_group": "Pca2_1", "property": "orbital make-up of the electronic states", "method": {"name": "r²SCAN+rVV10, with Löwdin's projections of the states", "program": "our DFT code", "known_error": "In our tests on 61 crystals, our DFT code and VASP agreed within 0.05 eV on a centre and 1 point on a share nine times in ten, but another choice of orbitals often changes a share by 10 to 60% of itself, and typically moves a centre by 0.1 eV, or by 0.3 for an early metal's d and 0.7 for a metal's p."}, "notes": ["Our DFT code projects the states on free atoms' orbitals, made orthogonal by Löwdin's method, and our own script averages over energy, so counts and shares are approximate.", "A shell's centre is the mean energy of the middle 80% of its filled states, over all its element's atoms, and its marks are the means around their 10% and 90% points. Its count includes its share of the bonds, so a formally empty shell has one too.", "Energies are from the valence-band top, and states are counted down to −12 eV. A shell may have gaps between its marks, so its centre is a mean and needn't be a level. Weight in a distant band can pull a mark far out, and the centre too.", "The shares of the highest filled and the lowest empty state are means over any states that are degenerate with them. Those within 0.3 eV can differ, since a flatter band nearby can outweigh that state.", "The rest of the states lies in shells that aren't named, such as most elements' outer s, or in no orbital, as between the atoms.", "These states are calculated without spin–orbit coupling, which would split Br 4p.", "The remaining notes are on the crystal's structure and ground state.", "In a crystal of molecules, the gap in r²SCAN+rVV10 was typically 35 to 45% narrower than by G₀W₀ in our tests."], "caution": "Some of these results are doubtful; see the notes after them.", "structure": {"cell": {"a": 14.057, "b": 4.343, "c": 10.404}, "sites": [["C", "4a", 0.0663, 0.147, 0], ["C", "4a", 0.1298, 0.9341, 0.0474], ["C", "4a", 0.1308, 0.1052, 0.7931], ["C", "4a", 0.1959, 0.8071, 0.9633], ["C", "4a", 0.1977, 0.8952, 0.835], ["H", "4a", 0.0134, 0.2625, 0.058], ["H", "4a", 0.012, 0.3753, 0.8439], ["H", "4a", 0.126, 0.8705, 0.1479], ["H", "4a", 0.2475, 0.6387, 0.9959], ["H", "4a", 0.2501, 0.7998, 0.7704], ["N", "4a", 0.0674, 0.2238, 0.8752], ["Br", "4a", 0.1233, 0.2335, 0.6207], ["Cl", "4a", 0.0996, 0.3763, 0.3242]], "relaxed_in": "r²SCAN+rVV10", "starting_structure": "a measured one from the Crystallography Open Database"}, "values": {"filled_shells": {"C 2p": {"electrons_per_atom": 2.8, "centre_eV": -5.16, "lower_mark_eV": -10.0, "upper_mark_eV": -1.6}, "H 1s": {"electrons_per_atom": 0.6, "centre_eV": -6.12, "lower_mark_eV": -10.3, "upper_mark_eV": -3.7}, "N 2p": {"electrons_per_atom": 3.5, "centre_eV": -6.78, "lower_mark_eV": -11.3, "upper_mark_eV": -2.1}, "Br 4p": {"electrons_per_atom": 4.9, "centre_eV": -2.49, "lower_mark_eV": -5.8, "upper_mark_eV": -0.9}, "Cl 3p": {"electrons_per_atom": 5.7, "centre_eV": -0.3, "lower_mark_eV": -0.8, "upper_mark_eV": -0.1}}, "shares_within_0.3_eV_of_the_valence_band_top_percent": {"Cl 3p": 89, "C 2p": 5, "Br 4p": 2, "N 2p": 1, "the rest": 2}, "shares_within_0.3_eV_of_the_conduction_band_bottom_percent": {"C 2p": 71, "N 2p": 22, "Br 4p": 2, "the rest": 5}, "shares_of_the_highest_filled_state_percent": {"Cl 3p": 93, "C 2p": 3, "Br 4p": 2, "N 2p": 1, "the rest": 1}, "shares_of_the_lowest_empty_state_percent": {"C 2p": 69, "N 2p": 24, "Br 4p": 1, "the rest": 5}}, "ground_state": {"method": "r²SCAN+rVV10", "program": "our DFT code", "energy_above_hull_meV_per_atom": 249, "magnetic_order": "none"}, "notes_on_the_results": {"notes": ["What a shell has below the lowest energy that is counted, as in the 2s bands of N, O and F, is left out, so its count can be short. That limit may run through a band here, so the marks and centres of H 1s and N 2p may depend on it.", "The remaining notes are on the crystal's structure and ground state.", "Its volume ends 5% smaller than in the measured structure from which it began. The calculation leaves out thermal and zero-point expansion.", "Another structure of this formula, a measured one (COD 1516648) in space group P2_1/m, made of separate Br and C₅H₅NCl groups, lies 20 meV per atom below the crystal."]}, "run_times": {"this_property": ["Our DFT code, r²SCAN+rVV10 single point with density of states (52 atoms, 54 k-points, 312-point k-mesh for the density of states): 2.1 min on 16 vCPUs (AMD EPYC)."]}}